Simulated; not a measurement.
{"formula": "BaSn3S4", "space_group": "Pm", "property": "Bader charges", "method": {"name": "r²SCAN+rVV10, with Bader's analysis of the density", "program": "our DFT code", "known_error": "In our tests on over 100 crystals, our DFT code's and VASP's mean charges of an element differed by 0.01 e in the median, and by about 0.3 e at most, in perchlorates, where our DFT code's match a calculation with all the electrons."}, "notes": ["Sites are numbered by element in the order of the structure's list, and are given only where an element's atoms differ by 0.05 e or more.", "A Bader charge is not an oxidation state: in a salt it's usually smaller, and in an alloy it also counts how the atoms share the space.", "Our own script averages the atoms' charges, and gives any maximum of the density on a bond between two like atoms of a non-metal or metalloid to those atoms.", "The values leave out spin–orbit coupling."], "caution": "The crystal's structure or ground state is in some doubt; see the notes after the results.", "values": {"mean_charges_e": {"Ba": 1.44, "Sn": 0.98, "S": -1.09}, "charges_of_unlike_sites_e": {"Sn1": 1.03, "Sn2": 1.0, "Sn3": 0.91, "S1": -1.07, "S2": -1.07, "S3": -1.25, "S4": -1.0}, "mean_basin_volumes_Å3": {"Ba": 25.8, "Sn": 23.7, "S": 28.6}}, "structure": {"cell": {"a": 4.485, "b": 4.088, "c": 11.506, "beta": 91.36}, "sites": [["Ba", "1a", 0, 0, 0], ["Sn", "1a", 0.2114, 0, 0.5109], ["Sn", "1b", 0.5421, 0.5, 0.7192], ["Sn", "1b", 0.7378, 0.5, 0.2432], ["S", "1a", 0.3734, 0, 0.2508], ["S", "1a", 0.92, 0, 0.7242], ["S", "1b", 0.4952, 0.5, 0.9392], ["S", "1b", 0.8496, 0.5, 0.4585]], "relaxed_in": "r²SCAN+rVV10", "starting_structure": "a calculated one from the Materials Project"}, "ground_state": {"method": "r²SCAN+rVV10", "program": "our DFT code", "energy_above_hull_meV_per_atom": 43, "magnetic_order": "none"}, "notes_on_the_results": {"notes": ["The remaining notes are on the crystal's structure and ground state.", "At its size, the gap in r²SCAN+rVV10 is typically 20 to 40% too narrow, by our tests, and can be under half the real one."]}, "run_times": {"this_property": ["Our DFT code, r²SCAN+rVV10 single point with Bader charges (8 atoms, 196 k-points): 36 s on 4 vCPUs (AMD EPYC)."]}}